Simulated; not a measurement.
{"formula": "ZrTiNb", "space_group": "Pm", "property": "orbital make-up of the electronic states", "method": {"name": "r²SCAN, with Löwdin's projections of the states", "program": "our DFT code", "known_error": "In our tests on 61 crystals, our DFT code and VASP agreed within 0.05 eV on a centre and 1 point on a share nine times in ten, but another choice of orbitals often changes a share by 10 to 60% of itself, and typically moves a centre by 0.1 eV, or by 0.3 for an early metal's d and 0.7 for a metal's p."}, "notes": ["Our DFT code projects the states on free atoms' orbitals, made orthogonal by Löwdin's method, and our own script averages over energy, so counts and shares are approximate.", "A shell's centre is the mean energy of the middle 80% of its filled states, over all its element's atoms, and its marks are the means around their 10% and 90% points. Its count includes its share of the bonds, so a formally empty shell has one too.", "Energies are from the Fermi level, and states are counted down to −17 eV. A shell may have gaps between its marks, so its centre is a mean and needn't be a level. Weight in a distant band can pull a mark far out, and the centre too.", "Densities of states are of both spins, and are converged to about 5%, except beside narrow peaks and in dips. Those at the Fermi level are averaged over about 0.1 eV, so beside a steep edge they take in its tail.", "The rest of the states lies in shells that aren't named, such as most elements' outer s, or in no orbital, as between the atoms. Most metals' empty p shells aren't projected on, so their neighbours' counts and shares take in part of that weight.", "The remaining notes are on the crystal's structure and ground state.", "The crystal's structure is within 0.1 Å of space group Amm2.", "r²SCAN can give a metal moments that are too large, or that the real one lacks, and can choose the wrong order."], "caution": "The crystal's structure or ground state is in some doubt; see the notes after the results.", "structure": {"cell": {"a": 3.469, "b": 4.618, "c": 7.499, "beta": 103.3}, "sites": [["Zr", "1a", 0, 0, 0], ["Zr", "1b", 0.4749, 0.5, 0.945], ["Ti", "1a", 0.3179, 0, 0.645], ["Ti", "1b", 0.8024, 0.5, 0.6017], ["Nb", "1a", 0.6646, 0, 0.3367], ["Nb", "1b", 0.1507, 0.5, 0.3038]], "relaxed_in": "r²SCAN", "starting_structure": "a calculated one from the Materials Project"}, "values": {"filled_shells": {"Zr 4d": {"electrons_per_atom": 3.2, "centre_eV": -1.45, "lower_mark_eV": -2.9, "upper_mark_eV": -0.3}, "Ti 3d": {"electrons_per_atom": 2.8, "centre_eV": -1.16, "lower_mark_eV": -2.6, "upper_mark_eV": -0.2}, "Nb 4d": {"electrons_per_atom": 4.3, "centre_eV": -1.65, "lower_mark_eV": -3.0, "upper_mark_eV": -0.4}}, "states_at_the_fermi_level_per_eV_per_atom": 1.15, "mean_states_per_eV_per_atom_in_ranges_from_the_fermi_level": {"−1.5 to 0 eV": 1.42, "−0.3 to 0 eV": 1.25, "0 to 0.3 eV": 1.26, "0 to 1.5 eV": 1.07}, "shares_at_the_fermi_level_percent": {"Zr 4d": 31, "Ti 3d": 31, "Nb 4d": 26, "the rest": 12}, "states_at_the_fermi_level_per_eV_per_atom_of_its_element": {"Zr 4d": 1.08, "Ti 3d": 1.07, "Nb 4d": 0.9}}, "ground_state": {"method": "r²SCAN", "program": "our DFT code", "energy_above_hull_meV_per_atom": 118, "magnetic_order": "antiferromagnetic"}, "notes_on_the_results": {"notes": ["Within 1.5 eV of the Fermi level the density of states, per eV and atom and averaged over about 0.1 eV, is highest (1.56) at −1.20 eV. Within 1.5 eV of the Fermi level it is lowest (0.58) at +1.20 eV.", "The remaining notes are on the crystal's structure and ground state.", "The crystal's relaxation began in space group Fmm2 with 3 atoms in the primitive cell, and didn't keep that symmetry.", "Against the structure on which the magnetic orders were first compared, the lowest one's relaxation strains the crystal by up to 1.5% and shifts atoms by up to 0.23 Å."]}, "run_times": {"this_property": ["Our DFT code, r²SCAN single point with density of states (12 atoms, 240 k-points, 1,260-point k-mesh for the density of states, spin-polarised): 1.9 min on 16 vCPUs (AMD EPYC)."]}}